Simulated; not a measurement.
{"material": "P6₃/mmc Ti₂GaC(0001) on I4/mmm In(101)", "family": "joints between two conductors", "design": {"substrate": "In", "film": "Ti2GaC", "fit": 1}, "method": "One abrupt interface between two stoichiometric slabs in vacuum, at 0 K, with the film strained to the substrate. Indices are on the axes of each space group's standard setting. Each crystal was relaxed beforehand in r²SCAN+rVV10 in VASP. The learned potential PET-MAD ranked its faces and endings, and with D3 chose the arrangement, and but for magnetic metals and some other magnets set the film's thinning and inner displacements and each slab's far face, which DFT holds as they are. r²SCAN+rVV10 in our DFT code (PAW, 480 eV, dipole correction) relaxed up to 6 Å on each side of the interface, and the same atoms of each slab alone, for up to three pairs of endings. The values are those of the pair with the highest work of separation less the cost of its two cuts, which is the potential's less what the bare slabs gain in DFT.", "check_against_measurements": {"summary": "The works were compared with published values for 30 pairs. The 6 pairs of solid elements, whose values rest on estimated surface energies, were 0.27 J/m² off (root mean square), but the 24 of a metal on a carbide, nitride or boride, mostly measured as liquid drops and then raised by 28% (the median by which the solid metals' calculated surface energies exceed their liquids' measured surface tensions), were 1.3 J/m² too high on average, and their differences hardly beat predicting none (1.15 against 1.26 J/m²). The work functions of 41 faces, nearly all of elements, were 0.31 eV off, and 0.11 eV too low on average. Works between other compounds, and the distance, are unchecked. About a fifth of the library was added after this comparison: most of its magnets, ordered alloys and semimetals, every crystal of over 24 atoms, and those with Pr, Nd or a noble gas.", "properties": {"work of separation": {"bar": "missed, with an error in a change of 1.18 J/m², against a bar of 0.45 and 1.44 for predicting no change", "least_change_taken_as_resolved": "1.45 J/m²"}, "contact potential": {"bar": "missed, with an error in a change of 0.41 eV, against a bar of 0.30 and 0.82 for predicting no change", "least_change_taken_as_resolved": "0.45 eV"}}}, "warnings": ["Nothing tests how far the two crystals would react in time, or whether this interface could be grown. Other faces, endings or oxygen contents can give very different values."], "caution": "Some of these results are doubtful; see the notes after them.", "substrate": {"formula": "In", "space_group": "I4/mmm", "face": "(101)", "cells_in_the_ending": 1, "outer_planes_before_relaxing": "In, In at 2.7 Å", "bare_work_function_eV": 4.02}, "film": {"formula": "Ti2GaC", "space_group": "P6_3/mmc", "face": "(0001)", "cells_in_the_ending": 1, "outer_planes_before_relaxing": "Ti, C at 1.1 Å, Ti at 2.3 Å", "on_the_relaxed_bare_face": "each element's outermost atom lies at a depth of 0.0 Å for Ti, 1.2 Å for C and 4.6 Å for Ga", "note": "The lattice lengths are the unstrained crystal's, and the bare levels the strained film's.", "bare_work_function_eV": 4.73}, "fit": "9 cells of Ti₂GaC(0001) on 7 of In(101), with [2-1-10] along [15-1], in 66.7 Å² and 107 atoms; the film is strained by −4.2% and −4.8% in the plane and +2.5% along its normal", "values": {"work_of_separation_J_per_m2": 2.97, "shortest_distance_across_A": 2.83, "contact_potential_eV": 0.71}, "standard_errors": {}, "definitions": {"work_of_separation_J_per_m2": "The energy to part the interface into two relaxed slabs, with the film still strained.", "shortest_distance_across_A": "The shortest distance between an atom of the substrate and one of the film.", "contact_potential_eV": "The film's work function less the substrate's, on the bare faces that join."}, "search": ["the learned potential PET-MAD, with D3's dispersion, relaxed 32 placings of 2 pairs of endings, and has a work of separation of 3.24 J/m² for this one", "Ti₂GaC ends, before relaxing and in one cell of its face, in Ti, C at 1.1 Å, Ti at 2.3 Å"], "other_endings": [], "bonding": "shortest distance across 2.83 Å (Ti–In, the film's atom first); contacts within 1.17 times their covalent radii and 0.7 Å of both atoms' shortest: Ti–In 31.5 per nm² at 2.83–3.02 Å", "structure": {"cell_A": [[-8.267, 2.882, 0.0], [-6.614, -5.764, 0.0], [0.0, 0.0, 38.4]], "symbols": "In In In In In In In In In In In In In In In In In In In In In In In In In In In In In In In In In In In Ga Ti C Ti Ga Ti C Ti Ga Ti C Ti Ga Ti C Ti Ga Ti C Ti Ga Ti C Ti Ga Ti C Ti Ga Ti C Ti Ga Ti C Ti Ga Ti C Ti Ga Ti C Ti Ga Ti C Ti Ga Ti C Ti Ga Ti C Ti Ga Ti C Ti Ga Ti C Ti Ga Ti C Ti Ga Ti C Ti", "substrate_atoms": 35, "positions_from_the_learned_potential_A": [[-9.92, -1.83, 6.98], [-8.27, -2.82, 9.69], [-8.27, -0.91, 12.32], [-9.82, -1.61, 14.9], [-10.59, -2.05, 17.69], [-8.27, 1.05, 6.98], [-6.61, 0.06, 9.69], [-6.61, 1.97, 12.32], [-8.26, 1.19, 14.95], [-7.89, 0.19, 17.7], [-6.61, -1.83, 6.98], [-4.96, -2.82, 9.69], [-4.96, -0.91, 12.32], [-6.47, -1.68, 15.09], [-7.74, -2.72, 17.61], [-4.96, 1.05, 6.98], [-3.31, 0.06, 9.69], [-9.92, -3.79, 12.32], [-4.87, 1.25, 14.92], [-4.91, 0.77, 17.75], [-3.31, -1.83, 6.98], [-9.92, 0.06, 9.69], [-1.65, -0.91, 12.32], [-3.28, -1.7, 14.86], [-2.9, -1.54, 17.72], [-8.27, -4.71, 6.98], [-6.61, -5.7, 9.69], [-6.61, -3.79, 12.32], [-8.27, -4.54, 15.03], [-0.5, 0.12, 17.62], [-13.23, -1.83, 6.98], [-11.57, -2.82, 9.69], [-11.57, -0.91, 12.32], [-13.22, -1.84, 14.91], [-4.92, -3.64, 17.63], [-8.22, 0.17, 31.42], [-6.57, 0.49, 29.22], [-7.12, -1.12, 28.04], [-8.22, 0.17, 26.86], [-6.57, 0.49, 24.65], [-8.23, 0.16, 22.45], [-7.12, -1.12, 21.26], [-6.55, 0.49, 20.16], [-2.71, -1.75, 31.42], [-9.33, 1.45, 29.22], [-9.88, -0.16, 28.04], [-2.71, -1.75, 26.86], [-9.33, 1.45, 24.65], [-2.71, -1.76, 22.45], [-9.88, -0.16, 21.24], [-9.33, 1.44, 20.07], [-5.47, -0.79, 31.42], [-3.82, -0.48, 29.22], [-4.37, -2.08, 28.04], [-5.47, -0.79, 26.86], [-3.81, -0.47, 24.65], [-5.47, -0.81, 22.47], [-4.37, -2.08, 21.26], [-3.83, -0.46, 20.16], [-6.02, 2.09, 31.42], [-10.98, -3.36, 29.22], [-4.92, 0.8, 28.04], [-6.02, 2.09, 26.86], [-10.98, -3.35, 24.65], [-6.03, 2.1, 22.48], [-4.92, 0.8, 21.35], [-10.99, -3.38, 20.15], [-0.51, 0.17, 31.42], [-13.74, -2.4, 29.22], [-7.67, 1.77, 28.04], [-0.51, 0.17, 26.86], [-13.74, -2.39, 24.65], [-0.5, 0.18, 22.44], [-7.68, 1.77, 21.27], [-13.73, -2.41, 20.07], [-3.26, 1.13, 31.42], [-8.23, -4.32, 29.22], [-2.16, -0.16, 28.04], [-3.26, 1.13, 26.86], [-8.22, -4.31, 24.65], [-3.25, 1.13, 22.48], [-2.16, -0.15, 21.27], [-8.24, -4.32, 20.08], [-10.43, -1.75, 31.42], [-8.78, -1.44, 29.22], [-9.33, -3.04, 28.04], [-10.43, -1.75, 26.86], [-8.78, -1.43, 24.65], [-10.43, -1.75, 22.45], [-9.32, -3.04, 21.26], [-8.78, -1.44, 20.07], [-4.92, -3.68, 31.42], [-11.53, -0.48, 29.22], [-12.08, -2.08, 28.04], [-4.92, -3.68, 26.86], [-11.53, -0.47, 24.65], [-4.93, -3.68, 22.44], [-12.09, -2.08, 21.27], [-11.54, -0.48, 20.07], [-7.67, -2.72, 31.42], [-6.02, -2.4, 29.22], [-6.57, -4.0, 28.04], [-7.67, -2.71, 26.86], [-6.02, -2.39, 24.65], [-7.67, -2.72, 22.44], [-6.57, -4.0, 21.22], [-6.02, -2.38, 20.07]], "relaxed_positions_A": [[-9.92, -1.83, 6.98], [-8.27, -2.82, 9.69], [-8.27, -0.91, 12.32], [-9.74, -1.72, 14.94], [-10.5, -2.02, 17.75], [-8.27, 1.05, 6.98], [-6.61, 0.06, 9.69], [-6.61, 1.97, 12.32], [-8.21, 1.1, 14.95], [-7.93, 0.23, 17.75], [-6.61, -1.83, 6.98], [-4.96, -2.82, 9.69], [-4.96, -0.91, 12.32], [-6.41, -1.79, 15.06], [-7.66, -2.69, 17.67], [-4.96, 1.05, 6.98], [-3.31, 0.06, 9.69], [-9.92, -3.79, 12.32], [-4.87, 1.11, 14.98], [-4.93, 0.82, 17.85], [-3.31, -1.83, 6.98], [-9.92, 0.06, 9.69], [-1.65, -0.91, 12.32], [-3.2, -1.84, 14.9], [-2.91, -1.55, 17.77], [-8.27, -4.71, 6.98], [-6.61, -5.7, 9.69], [-6.61, -3.79, 12.32], [-8.22, -4.65, 15.0], [-0.54, 0.14, 17.66], [-13.23, -1.83, 6.98], [-11.57, -2.82, 9.69], [-11.57, -0.91, 12.32], [-13.14, -1.9, 14.93], [-4.9, -3.7, 17.67], [-8.21, 0.17, 31.51], [-6.57, 0.49, 29.31], [-7.12, -1.12, 28.12], [-8.22, 0.17, 26.94], [-6.56, 0.49, 24.74], [-8.22, 0.17, 22.51], [-7.11, -1.12, 21.33], [-6.54, 0.49, 20.21], [-2.7, -1.75, 31.51], [-9.32, 1.45, 29.31], [-9.87, -0.15, 28.12], [-2.7, -1.75, 26.94], [-9.32, 1.45, 24.74], [-2.7, -1.76, 22.51], [-9.87, -0.15, 21.31], [-9.33, 1.45, 20.14], [-5.46, -0.79, 31.51], [-3.81, -0.47, 29.31], [-4.36, -2.08, 28.12], [-5.46, -0.79, 26.94], [-3.81, -0.47, 24.74], [-5.46, -0.81, 22.54], [-4.35, -2.08, 21.33], [-3.82, -0.45, 20.22], [-6.01, 2.09, 31.51], [-10.97, -3.36, 29.31], [-4.91, 0.81, 28.12], [-6.01, 2.09, 26.94], [-10.97, -3.35, 24.74], [-6.02, 2.1, 22.54], [-4.9, 0.81, 21.42], [-10.98, -3.38, 20.21], [-0.5, 0.17, 31.51], [-13.73, -2.4, 29.31], [-7.67, 1.77, 28.12], [-0.5, 0.17, 26.94], [-13.73, -2.39, 24.74], [-0.49, 0.18, 22.5], [-7.67, 1.77, 21.33], [-13.72, -2.42, 20.13], [-3.25, 1.13, 31.51], [-8.22, -4.32, 29.31], [-2.15, -0.15, 28.12], [-3.25, 1.13, 26.94], [-8.22, -4.31, 24.74], [-3.24, 1.13, 22.54], [-2.15, -0.15, 21.33], [-8.24, -4.31, 20.13], [-10.42, -1.75, 31.51], [-8.77, -1.43, 29.31], [-9.32, -3.04, 28.12], [-10.42, -1.75, 26.94], [-8.77, -1.43, 24.74], [-10.41, -1.75, 22.51], [-9.31, -3.03, 21.33], [-8.77, -1.43, 20.13], [-4.91, -3.67, 31.51], [-11.53, -0.47, 29.31], [-12.08, -2.08, 28.12], [-4.91, -3.67, 26.94], [-11.52, -0.47, 24.74], [-4.91, -3.68, 22.5], [-12.07, -2.07, 21.32], [-11.52, -0.48, 20.13], [-7.66, -2.71, 31.51], [-6.01, -2.4, 29.31], [-6.56, -4.0, 28.12], [-7.66, -2.71, 26.94], [-6.01, -2.39, 24.74], [-7.65, -2.72, 22.5], [-6.56, -3.99, 21.28], [-6.0, -2.38, 20.13]], "largest_force_eV_per_A": 0.025}, "notes_on_the_results": {"warnings": ["The joined cell has rearranged, moving an atom of In in In by 2.8 Å, and another search could end elsewhere.", "The calculated cell of In differs in shape from its measured one by over 5%, so the fit and the strains may not be the real crystal's."]}, "run_times": ["structure search with the learned potential PET-MAD and D3 (107 atoms): 100 s on 16 vCPUs (Intel Xeon).", "r²SCAN+rVV10 relaxation of a slab in our DFT code, 3 runs (35 to 107 atoms): 31 to 145 s each on 16 vCPUs (AMD EPYC, Intel Xeon).", "r²SCAN+rVV10 single point of a slab in our DFT code, 3 runs (35 to 107 atoms): 20 to 168 s each on 16 vCPUs (AMD EPYC, Intel Xeon)."]}